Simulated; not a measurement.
{"series": "on α-cristobalite SiO₂(101) with 4.9 single silanols per nm²: first V(NMe₂)₄ binds at O–H and loses NMe₂ as HNMe₂; and in this step HY replaces the grafted group's NMe₂ with Y, releasing HNMe₂", "what_changes": "the molecule HY", "about": "These values are gathered from the members' own records, and the series may have further members that aren't given here. A pair of members is compared in the methods that have both. The methods disagree on it if two put it in opposite orders, each by more than any stated margin, and it's otherwise too close to tell if one is within that margin. Signs are counted likewise. A percentage is null where the mean size is within the margin. Agreement between methods doesn't show that they're right.", "quantities": [{"quantity": "the adsorption energy, in eV", "methods_and_checks": [{"for": ["H₂O"], "about": "Plane-wave PAW DFT on slabs in the DFT code, with no zero-point terms. A learned potential proposed the structures, r²SCAN+rVV10 converged them, and any other method is a single point on those. This sort of step missed our check against measurements. Against 4 measured apparent activation energies, of silanes with silica's OH and of water with Al–CH₃, with zero-point terms added, r²SCAN+rVV10 was off by 0.27 eV on average (31% of their mean size), and too low in 2. On the same structures the error was 0.26 eV (30%) in HSE06-D3(BJ), 0.28 eV (33%) in rev-vdW-DF2, 0.48 eV (56%) in RPBE. Of 5 differences over 0.3 eV between those cases, r²SCAN+rVV10 had the right sign in 3, and was off by 0.45 eV (55%) on average. One reference was measured in supercritical CO₂, and one is our slope through two measured rates. No barrier of a metal precursor, or on a nitride, was checked. As a rough test of energies, one molecule's ligand exchanges in r²SCAN+rVV10 released this share of a whole cycle's measured heat, which includes the film's condensation: 72% for Al₂O₃. RPBE has no dispersion term, so can put a state that dispersion binds, as it does a large adsorbed molecule, far too high. The methods' agreement is therefore also counted without it. A value “on a cluster” is a hybrid's on the slab, corrected to the named method on a cluster that is cut from it, and so isn't independent of that hybrid's."}, {"for": ["NH₃"], "about": "Plane-wave PAW DFT on slabs in the DFT code, with no zero-point terms. A learned potential proposed the structures, r²SCAN+rVV10 converged them, and any other method is a single point on those. This sort of step missed our check against measurements. Against 4 measured apparent activation energies, of silanes with silica's OH and of water with Al–CH₃, with zero-point terms added, r²SCAN+rVV10 was off by 0.27 eV on average (31% of their mean size), and too low in 2. On the same structures the error was 0.26 eV (30%) in HSE06-D3(BJ), 0.28 eV (33%) in rev-vdW-DF2, 0.48 eV (56%) in RPBE. Of 5 differences over 0.3 eV between those cases, r²SCAN+rVV10 had the right sign in 3, and was off by 0.45 eV (55%) on average. One reference was measured in supercritical CO₂, and one is our slope through two measured rates. No barrier of a metal precursor, or on a nitride, was checked. As a rough test of energies, one molecule's ligand exchanges in r²SCAN+rVV10 released this share of a whole cycle's measured heat, which includes the film's condensation: 72% for Al₂O₃. RPBE has no dispersion term, so can put a state that dispersion binds, as it does a large adsorbed molecule, far too high. The methods' agreement is therefore also counted without it."}], "members": [{"member": "H₂O", "note": "Its own record lists a doubt. Its path was built on a form of the surface that lies above the prepared one, by 0.25 eV in r²SCAN+rVV10.", "r²SCAN+rVV10": -0.62, "CCSD(T) on a cluster": -0.54, "HSE06-D3(BJ)": -0.53, "rev-vdW-DF2": -0.52, "RPBE": -0.08, "ωB97M-V": -0.53}, {"member": "NH₃", "note": "Its own record lists a doubt. Its path was built on a form of the surface that lies above the prepared one, by 0.26 eV in r²SCAN+rVV10.", "r²SCAN+rVV10": -0.64, "HSE06-D3(BJ)": -0.63, "rev-vdW-DF2": -0.6, "RPBE": -0.24, "ωB97M-V": -0.6}], "agreement": {"margin": 0.03, "all methods but CCSD(T) on a cluster and RPBE": {"on_each_member's_sign": {"agree": 2, "disagree": 0}, "on_each_pair's_order": {"agree": 0, "disagree": 0, "too_close_to_tell": 1}}, "all methods": {"on_each_member's_sign": {"agree": 2, "disagree": 0}, "on_each_pair's_order": {"agree": 0, "disagree": 0, "too_close_to_tell": 1}}, "HSE06-D3(BJ) against r²SCAN+rVV10": {"on_each_member's_sign": {"agree": 2, "disagree": 0}, "on_each_pair's_order": {"agree": 0, "disagree": 0, "too_close_to_tell": 1}, "mean_difference": 0.05, "mean_absolute_difference_as_percent_of_the_mean_size": 7.9, "mean_absolute_difference_in_changes_between_members_as_percent_of_their_mean_size": null}, "rev-vdW-DF2 against r²SCAN+rVV10": {"on_each_member's_sign": {"agree": 2, "disagree": 0}, "on_each_pair's_order": {"agree": 0, "disagree": 0, "too_close_to_tell": 1}, "mean_difference": 0.07, "mean_absolute_difference_as_percent_of_the_mean_size": 11.1, "mean_absolute_difference_in_changes_between_members_as_percent_of_their_mean_size": null}, "ωB97M-V against r²SCAN+rVV10": {"on_each_member's_sign": {"agree": 2, "disagree": 0}, "on_each_pair's_order": {"agree": 0, "disagree": 0, "too_close_to_tell": 1}, "mean_difference": 0.065, "mean_absolute_difference_as_percent_of_the_mean_size": 10.3, "mean_absolute_difference_in_changes_between_members_as_percent_of_their_mean_size": null}, "RPBE against r²SCAN+rVV10": {"on_each_member's_sign": {"agree": 2, "disagree": 0}, "on_each_pair's_order": {"agree": 0, "disagree": 0, "too_close_to_tell": 1}, "mean_difference": 0.47, "mean_absolute_difference_as_percent_of_the_mean_size": 74.6, "mean_absolute_difference_in_changes_between_members_as_percent_of_their_mean_size": null}}}, {"quantity": "the reaction energy, in eV", "methods_and_checks": [{"for": ["H₂O"], "about": "Plane-wave PAW DFT on slabs in the DFT code, with no zero-point terms. A learned potential proposed the structures, r²SCAN+rVV10 converged them, and any other method is a single point on those. This sort of step missed our check against measurements. Against 4 measured apparent activation energies, of silanes with silica's OH and of water with Al–CH₃, with zero-point terms added, r²SCAN+rVV10 was off by 0.27 eV on average (31% of their mean size), and too low in 2. On the same structures the error was 0.26 eV (30%) in HSE06-D3(BJ), 0.28 eV (33%) in rev-vdW-DF2, 0.48 eV (56%) in RPBE. Of 5 differences over 0.3 eV between those cases, r²SCAN+rVV10 had the right sign in 3, and was off by 0.45 eV (55%) on average. One reference was measured in supercritical CO₂, and one is our slope through two measured rates. No barrier of a metal precursor, or on a nitride, was checked. As a rough test of energies, one molecule's ligand exchanges in r²SCAN+rVV10 released this share of a whole cycle's measured heat, which includes the film's condensation: 72% for Al₂O₃. RPBE has no dispersion term, so can put a state that dispersion binds, as it does a large adsorbed molecule, far too high. The methods' agreement is therefore also counted without it. A value “on a cluster” is a hybrid's on the slab, corrected to the named method on a cluster that is cut from it, and so isn't independent of that hybrid's."}, {"for": ["NH₃"], "about": "Plane-wave PAW DFT on slabs in the DFT code, with no zero-point terms. A learned potential proposed the structures, r²SCAN+rVV10 converged them, and any other method is a single point on those. This sort of step missed our check against measurements. Against 4 measured apparent activation energies, of silanes with silica's OH and of water with Al–CH₃, with zero-point terms added, r²SCAN+rVV10 was off by 0.27 eV on average (31% of their mean size), and too low in 2. On the same structures the error was 0.26 eV (30%) in HSE06-D3(BJ), 0.28 eV (33%) in rev-vdW-DF2, 0.48 eV (56%) in RPBE. Of 5 differences over 0.3 eV between those cases, r²SCAN+rVV10 had the right sign in 3, and was off by 0.45 eV (55%) on average. One reference was measured in supercritical CO₂, and one is our slope through two measured rates. No barrier of a metal precursor, or on a nitride, was checked. As a rough test of energies, one molecule's ligand exchanges in r²SCAN+rVV10 released this share of a whole cycle's measured heat, which includes the film's condensation: 72% for Al₂O₃. RPBE has no dispersion term, so can put a state that dispersion binds, as it does a large adsorbed molecule, far too high. The methods' agreement is therefore also counted without it."}], "members": [{"member": "H₂O", "note": "Its own record lists a doubt. Its path was built on a form of the surface that lies above the prepared one, by 0.25 eV in r²SCAN+rVV10.", "r²SCAN+rVV10": -0.4, "HSE06-D3(BJ)": -0.39, "rev-vdW-DF2": -0.35, "RPBE": -0.78, "ωB97M-V": -0.41}, {"member": "NH₃", "note": "Its own record lists a doubt. Its path was built on a form of the surface that lies above the prepared one, by 0.26 eV in r²SCAN+rVV10.", "r²SCAN+rVV10": 0.08, "HSE06-D3(BJ)": 0.03, "rev-vdW-DF2": 0.06, "RPBE": -0.35, "ωB97M-V": 0.07}], "agreement": {"margin": 0.03, "all methods but RPBE": {"on_each_member's_sign": {"agree": 1, "disagree": 0, "too_close_to_tell": 1}, "on_each_pair's_order": {"agree": 1, "disagree": 0}}, "all methods": {"on_each_member's_sign": {"agree": 1, "disagree": 1}, "on_each_pair's_order": {"agree": 1, "disagree": 0}}, "HSE06-D3(BJ) against r²SCAN+rVV10": {"on_each_member's_sign": {"agree": 1, "disagree": 0, "too_close_to_tell": 1}, "on_each_pair's_order": {"agree": 1, "disagree": 0}, "mean_difference": -0.02, "mean_absolute_difference_as_percent_of_the_mean_size": 12.5, "mean_absolute_difference_in_changes_between_members_as_percent_of_their_mean_size": 12.5}, "rev-vdW-DF2 against r²SCAN+rVV10": {"on_each_member's_sign": {"agree": 2, "disagree": 0}, "on_each_pair's_order": {"agree": 1, "disagree": 0}, "mean_difference": 0.015, "mean_absolute_difference_as_percent_of_the_mean_size": 14.6, "mean_absolute_difference_in_changes_between_members_as_percent_of_their_mean_size": 14.6}, "ωB97M-V against r²SCAN+rVV10": {"on_each_member's_sign": {"agree": 2, "disagree": 0}, "on_each_pair's_order": {"agree": 1, "disagree": 0}, "mean_difference": -0.01, "mean_absolute_difference_as_percent_of_the_mean_size": 4.2, "mean_absolute_difference_in_changes_between_members_as_percent_of_their_mean_size": 0.0}, "RPBE against r²SCAN+rVV10": {"on_each_member's_sign": {"agree": 1, "disagree": 1}, "on_each_pair's_order": {"agree": 1, "disagree": 0}, "mean_difference": -0.405, "mean_absolute_difference_as_percent_of_the_mean_size": 168.8, "mean_absolute_difference_in_changes_between_members_as_percent_of_their_mean_size": 10.4}}}]}